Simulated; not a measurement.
{"formula": "CuZn15", "space_group": "P-6m2", "property": "electric field gradients and quadrupole couplings", "method": {"name": "r²SCAN", "program": "dft", "known_error": "In our tests on 74 crystals, 83 quadrupole couplings of various elements lay typically 10% from the measured ones, and within 25% four times in five, though small ones can be far off."}, "caution": "Some of these results are doubtful; see the notes after them.", "structure": {"cell": {"a": 5.416, "c": 8.68}, "sites": [["Cu", "1a", 0, 0, 0], ["Zn", "1b", 0, 0, 0.5], ["Zn", "2h", "1/3", "2/3", 0.2515], ["Zn", "3j", 0.4992, 0.5008, 0], ["Zn", "3k", 0.501, 0.499, 0.5], ["Zn", "6n", 0.8349, 0.1651, 0.2459]], "relaxed_in": "r²SCAN", "starting_structure": "a calculated one from the Alexandria database"}, "values": {"sites": null}, "ground_state": {"method": "r²SCAN", "program": "dft", "energy_above_hull_meV_per_atom": 6, "magnetic_order": "none"}, "notes_on_the_results": {"notes": ["The gradients are for atoms at rest. Vzz is the tensor's principal value of largest size, in 10²¹ V/m², and η its asymmetry. C_Q is the size of eQVzz/h, for ⁶³Cu, which has spin 3/2 and Q = −220 mb (Stone, IAEA, INDC(NDS)-0833, 2021). A site's number counts its element's sites in the structure's order. None is given as a value, since a gradient at Cu didn't settle.", "The gradient at Cu didn't settle, since its Vzz of about +0.25 changes by 0.33 on a coarser mesh of k-points.", "Vzz at other sites: Zn1 −0.26, Zn2 −0.03, Zn3 −1.06, Zn4 −0.08, Zn5 −0.64. Vzz at Zn1, Zn2, Zn4 and Zn5 is unsure, since it changes much with the k-points.", "At another element's site that isn't called unsure, a coarser mesh of k-points may change the gradient by up to a quarter, or by 0.04 × 10²¹ V/m² where it is small."]}, "run_times": {"this_property": ["r²SCAN single point with electric field gradients (16 atoms, 1,152 k-points): 26 s on 16 vCPUs (AMD EPYC).", "r²SCAN single point with electric field gradients (16 atoms, 486 k-points): 49 s on 4 vCPUs (AMD EPYC).", "Together these used 10 vCPU-minutes."]}}